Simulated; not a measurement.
{"formula": "ScNiRuIn", "space_group": "Pmmm", "property": "electric field gradients and quadrupole couplings", "method": {"name": "r²SCAN", "program": "our DFT code", "known_error": "In our tests on 74 crystals, 83 quadrupole couplings of various elements lay typically 10% from the measured ones, and within 25% four times in five, though small ones can be far off."}, "notes": ["The gradients are for atoms at rest. Vzz is the tensor's principal value of largest size. A coupling is the size of eQVzz/h, for the isotope's tabulated quadrupole moment Q (Stone, IAEA, INDC(NDS)-0833, 2021).", "Spin–orbit coupling is left out, which can move the gradients at and beside In. In our tests it moved some heavy elements' by next to nothing, and Bi's in Bi₂Se₃ by over half.", "The gradient at Ni is less sure than the known error says. In our repeats of gradients over 0.3 × 10²¹ V/m² that passed our other checks, our DFT code's and VASP's sizes differed by over a quarter at 17 of 48 sites of Ni and 12 of 44 of Ir, against 4% of all others."], "caution": "Some of these results are doubtful; see the notes after them.", "values": {"sites": {"Sc": {"Vzz_1e21_V_per_m2": 1.99, "asymmetry": 0.62, "isotope": "45Sc", "quadrupole_coupling_size_MHz": 10.6, "highest_NQR_line_MHz": 2.18}, "Ni": {"Vzz_1e21_V_per_m2": -1.09, "asymmetry": 0.73, "isotope": "61Ni", "quadrupole_coupling_size_MHz": 4.26, "highest_NQR_line_MHz": 2.31}, "Ru": {"Vzz_1e21_V_per_m2": 6.95, "asymmetry": 0.99, "isotope": "101Ru", "quadrupole_coupling_size_MHz": 77.3, "highest_NQR_line_MHz": 20.5}, "In": {"Vzz_1e21_V_per_m2": -8.71, "asymmetry": 0.33, "Vzz_axis": "along c", "isotope": "115In", "quadrupole_coupling_size_MHz": 162, "highest_NQR_line_MHz": 26.8}}}, "structure": {"cell": {"a": 3.336, "b": 4.247, "c": 4.424}, "sites": [["Sc", "1a", 0, 0, 0], ["Ni", "1d", 0.5, 0, 0.5], ["Ru", "1f", 0.5, 0.5, 0], ["In", "1g", 0, 0.5, 0.5]], "relaxed_in": "r²SCAN", "starting_structure": "a calculated one from the Alexandria database"}, "ground_state": {"method": "r²SCAN", "program": "our DFT code", "energy_above_hull_meV_per_atom": 0, "magnetic_order": "none"}, "notes_on_the_results": {"notes": ["By Löwdin's projections, In's p orbital along the axis of Vzz holds 0.90 electrons, and the two across it 0.83 each on average. These counts move charge from anions to cations, so they compare only between sites with like neighbours, and to about 0.03 electron. In our tests an imbalance of under 0.2 electron followed the gradient poorly.", "At Sc, Ni and Ru, a coarser mesh of k-points may change the gradient by up to a quarter, or by 0.04 × 10²¹ V/m² where it is small.", "Where the asymmetry is near 1, Vzz's sign and axis say little."]}, "run_times": {"this_property": ["Our DFT code, r²SCAN single point with electric field gradients, 2 runs (4 atoms): 16 s (6,188 k-points) and 46 s (15,552 k-points) on 16 vCPUs (AMD EPYC).", "Our DFT code, r²SCAN single point (4 atoms, 3,388 k-points): 45 s on 4 vCPUs (AMD EPYC).", "Together these used 20 vCPU-minutes."]}}